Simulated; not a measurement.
{"formula": "SbTeI", "space_group": "C2/m", "property": "relaxed structure and ground state", "method": {"name": "MS2", "program": "VASP 6.6.1", "in_general": "The crystal is relaxed with density functional theory in VASP, a plane-wave PAW code, using MS2, a meta-GGA functional, with spin. DFT starts from a learned potential's guess (PET-MAD or PET-OMat) where that lies near the starting structure, and from the starting structure too where the guess goes far. A few collinear magnetic orders are tried wherever a moment survives, and the relaxation keeps the starting symmetry unless such an order lowers it. All this is at 0 K, for perfectly ordered crystals, without zero-point energy, spin–orbit coupling, a Hubbard U or long-range dispersion forces. VASP gives the energies, forces and stresses, and our own optimiser moves the atoms and the cell, with the stress corrected for the finite cutoff. In our tests, runs on one structure settled in states up to 0.17 eV per atom apart, and volumes were up to 8% too small.", "caveats": ["Spin–orbit coupling, which is left out, may narrow this gap. In our tests on 207 iodides, pooled over methods from PBE and r²SCAN to hybrids and G₀W₀, it took 0.2 eV off the gap in the median, and up to 0.5.", "It is sometimes given in P-1, a subgroup of this structure's C2/m."]}, "structure": {"cell": {"a": 14.344, "b": 4.238, "c": 9.442, "beta": 130.56}, "sites": [["Sb", "4i", 0.131, 0, 0.2491], ["Te", "4i", 0.1801, 0, 0.5935], ["I", "4i", 0.4239, 0, 0.133]], "relaxed_in": "MS2", "starting_structure": "a measured one from the Crystallography Open Database", "before_relaxation": {"space_group": "C2/m", "cell": {"a": 13.676, "b": 4.228, "c": 9.194, "beta": 128.59}, "sites": [["Sb", "4i", 0.1342, 0, 0.2534], ["Te", "4i", 0.174, 0, 0.5944], ["I", "4i", 0.4184, 0, 0.1365]]}}, "values": {"volume_Å3_per_atom": 36.34, "density_g_per_cm3": 5.73, "formation_energy_eV_per_atom": -0.219, "band_gap_eV": 0.91, "least_direct_gap_eV": 1.31, "magnetic_order": "none"}, "measured": ["Measured at an unlisted temperature: a = 13.676 Å, b = 4.228 Å, c = 9.194 Å and β = 128.59° (Ibanez et al., Journal of Solid State Chemistry, 1983; COD 1008205). The relaxed volume is 4.9% larger. In the measured cell, the relaxed fractional coordinates put every atom within 0.10 Å of its measured place."], "notes_on_the_results": {"notes": ["Relaxed SbTeI: space group C2/m, 6 atoms in the primitive cell, 36.34 Å³ per atom, 5.73 g/cm³", "Neighbours: Sb has 3 Te (1 at 2.84 and 2 at 2.97 Å), 4 I (2 at 3.21 and 2 at 3.80 Å) and 1 Sb at 3.64 Å. Te has 3 Sb (1 at 2.84 and 2 at 2.97 Å). I has 4 Sb (2 at 3.21 and 2 at 3.80 Å, the nearest two 83° apart).", "The strongest bonds, judged by their lengths, form chains, and the shortest contact between those is Sb–Sb at 3.64 Å.", "Formation energy: −0.219 eV per atom, from rhombohedral Sb (space group R-3m), trigonal Te (space group P3_121) and solid I₂ (space group Cmce).", "Magnetism: no moments survive from a start with parallel spins.", "Band gap (MS2): 0.91 eV, indirect, from a point near k = (0, 0.15, 0) to the zone-boundary point k = (0, 0, 0.5). The least direct gap is 1.31 eV, at the zone-boundary point k = (1, 0, −0.5). Spin–orbit coupling, which is left out, may narrow this gap. In our tests on 207 iodides, pooled over methods from PBE and r²SCAN to hybrids and G₀W₀, it took 0.2 eV off the gap in the median, and up to 0.5. Here k is in the reciprocal axes of the conventional cell."]}, "run_times": {"this_calculation": ["VASP, MS2 single point (6 atoms, 24 k-points, spin-polarised, light settings): 2.2 min on 4 vCPUs (AMD EPYC).", "The learned potential PET-OMat, finite-difference Hessian to precondition DFT's relaxation, 2 runs (6 atoms): 6 to 8 s each on 4 vCPUs (AMD EPYC).", "VASP, MS2 relaxation, 2 runs (6 atoms): 6.8 min (108 k-points, 6 steps) and 7.1 min (48 k-points, 7 steps) on 16 vCPUs (AMD EPYC).", "VASP, MS2 single point with band energies (6 atoms, 48 k-points, bands at 103 k-points): 19 min on 4 vCPUs (AMD EPYC).", "Together these used 5.2 vCPU-hours."]}}